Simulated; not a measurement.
{"formula": "AgCuAl2Se4", "space_group": "I-42m", "property": "lattice thermal conductivity", "of": {"temperature_K": 300}, "method": {"name": "the phonons' Boltzmann equation with three-phonon, four-phonon and isotope scattering, and wave-like tunnelling between branches, on forces from r²SCAN", "program": "The DFT code, phono3py 4.13 and FourPhonon 1.3, with our own scripts for the force constants", "known_error": "In our test of r²SCAN near 300 K on 44 crystals that are bonded in three dimensions, it lay typically 13% above single crystals' measured values and 50% above polycrystals', and one in ten was off by a factor of 2."}, "notes": ["Ag and Cu are ordered here on sites with like surroundings, over which a real sample may mix them at random. The conductivity is the ordered model's. Scattering by disorder is left out, so the disordered alloy's may be several times lower, above all where it mixes unlike masses.", "The conductivity is a mean over directions, for the perfect lattice as it is at 0 K, whether or not that survives to this temperature.", "The force constants were fitted to the forces in 140 randomly displaced supercells, with Born charges found by perturbation theory with r²SCAN.", "The strongest bonds set the cubic forces' share, which says little of a loosely held atom.", "The carriers' medians are weighted by the heat that each mode carries, and that of the free path needn't be the product of the other two. These medians follow whichever modes still carry the heat, so more scattering can raise them.", "Branches are counted from the lowest at each wavevector.", "The phonons' mesh has 1,210 wavevectors, and a listed mode's share of the heat is that of all its equivalent wavevectors together. The modes nearest Γ also stand for the longer waves that the mesh misses, so their shares, and those of the lowest frequencies, depend on the mesh. The four-phonon rates are sampled at random, so the lifetime and share of a mode that is scattered mostly that way can be far off.", "Tunnelling between branches is in the conductivity, and is left out of the shares of the heat and of the medians.", "The grains' walls are taken to scatter every phonon. The values by axis within one grain have the bulk crystal's tunnelling.", "Wavevectors q are in the reciprocal axes of the conventional cell.", "The remaining notes are on the crystal's structure and ground state.", "r²SCAN puts Cu's and Ag's filled d levels too high, so such a compound's gap is typically 0.6 to 1.1 eV too narrow, and can close."], "caution": "Some of these results are doubtful; see the notes after them.", "structure": {"cell": {"a": 5.595, "c": 11.775}, "sites": [["Ag", "2a", 0, 0, 0], ["Cu", "2b", 0, 0, 0.5], ["Al", "4d", 0, 0.5, 0.25], ["Se", "8i", 0.2346, 0.2346, 0.368]], "relaxed_in": "r²SCAN", "starting_structure": "a calculated one from the Alexandria database"}, "values": {"conductivity_W_per_m_K": 2.3, "conductivity_by_axis_W_per_m_K": {"a": 2.6, "b": 2.6, "c": 1.7}, "isotopically_pure_conductivity_W_per_m_K": 2.3, "conductivity_in_100_nm_grains_W_per_m_K": 1.5, "conductivity_by_axis_within_one_100_nm_grain_W_per_m_K": {"a": 1.8, "b": 1.8, "c": 0.92}, "frequency_below_which_heat_is_carried_in_100_nm_grains_cm-1": {"50%": 74, "90%": 168}, "percent_of_heat_by_the_lowest_three_branches_in_100_nm_grains": 41, "lattice_thermal_diffusivity_mm2_per_s": 1.4, "isochoric_heat_capacity_MJ_per_m3_K": 1.66, "heat_carriers": {"median_free_path_nm": 25, "median_speed_km_per_s": 2.1, "median_lifetime_ps": 11, "percent_of_heat_capacity_that_carries_half_the_heat": 0.75}, "frequency_below_which_heat_is_carried_cm-1": {"50%": 33, "90%": 126}, "percent_of_heat_by_frequency_cm-1": {"0 to 50": 59, "50 to 100": 24, "100 to 150": 10, "150 to 200": 2, "200 to 250": 0, "250 to 300": 0, "300 to 350": 3, "over 350": 3}, "percent_of_heat_by_branch": {"1": 26, "2": 21, "3": 13, "4": 2, "5": 3, "6": 2, "7 to 24": 34}, "modes_that_carry_the_most_heat": [{"branch": 1, "at": "q = (1/11, 0, 0)", "equivalent_wavevectors": 4, "frequency_cm-1": 13, "speed_km_per_s": 2.2, "lifetime_ps": 160, "percent_of_heat": 5.0}, {"branch": 1, "at": "q = (1/11, 0, 1/5)", "equivalent_wavevectors": 8, "frequency_cm-1": 14, "speed_km_per_s": 1.7, "lifetime_ps": 150, "percent_of_heat": 4.7}, {"branch": 3, "at": "q = (1/11, 0, 0)", "equivalent_wavevectors": 4, "frequency_cm-1": 22, "speed_km_per_s": 4.0, "lifetime_ps": 44, "percent_of_heat": 4.3}, {"branch": 2, "at": "q = (1/11, 0, 0)", "equivalent_wavevectors": 4, "frequency_cm-1": 14, "speed_km_per_s": 2.4, "lifetime_ps": 96, "percent_of_heat": 3.4}, {"branch": 1, "at": "q = (1/11, 1/11, 0)", "equivalent_wavevectors": 4, "frequency_cm-1": 12, "speed_km_per_s": 1.6, "lifetime_ps": 220, "percent_of_heat": 2.9}, {"branch": 1, "at": "q = (1/11, 1/11, 1/5)", "equivalent_wavevectors": 8, "frequency_cm-1": 17, "speed_km_per_s": 1.7, "lifetime_ps": 98, "percent_of_heat": 2.7}, {"branch": 2, "at": "q = (1/11, 1/11, 0)", "equivalent_wavevectors": 4, "frequency_cm-1": 20, "speed_km_per_s": 2.5, "lifetime_ps": 78, "percent_of_heat": 2.6}, {"branch": 2, "at": "q = (1/11, 0, 1/5)", "equivalent_wavevectors": 8, "frequency_cm-1": 20, "speed_km_per_s": 2.2, "lifetime_ps": 50, "percent_of_heat": 2.6}], "heat_capacity_weighted_anharmonic_linewidth_percent_of_frequency": 3.1, "cubic_forces_at_classical_thermal_displacements_percent_of_harmonic": 22, "four_phonon_percent_of_heat_carrying_phonons_scattering": 22, "tunnelling_percent_of_conductivity": 5}, "ground_state": {"method": "r²SCAN", "program": "dft", "energy_above_hull_meV_per_atom": 34, "magnetic_order": "none"}, "notes_on_the_results": {"notes": ["The conductivity would be 30% higher without four-phonon scattering, and 1% lower in the relaxation-time approximation.", "Our own correction for the longest sound waves, which phono3py's mesh samples poorly, gives 14% of the conductivity.", "Tunnelling isn't calculated again for the mean values without four-phonon scattering, with one isotope of each element and in grains, but is held at 0.12 W/(m K).", "By the fitted force constants, the lowest optical mode at Γ is 55 cm⁻¹, moving the atoms mostly perpendicular to c, with 46% of its kinetic energy on Ag, 41% on Se and 12% on Al; and the lowest mode of the waves that double the cell, at q = (1/2, 1/2, 0), is 34 cm⁻¹, moving the atoms mostly perpendicular to c, with 54% of its kinetic energy on Ag, 32% on Se and 13% on Cu. Under 40 cm⁻¹ the fit can be off by tens of cm⁻¹, and can hide a weak instability.", "A separate calculation of its harmonic spectrum, by frozen waves, found no imaginary mode at its own wavevectors."]}, "run_times": {"this_property": ["Drawing of randomly displaced supercells: 1 s on 4 vCPUs (AMD EPYC).", "r²SCAN single point, 82 runs: from 10 s (32 atoms, 12 k-points) to 34 s (40 atoms, 24 k-points) on 16 vCPUs (AMD EPYC), summing to 21 min.", "r²SCAN single point, 62 runs: from 19 s (24 atoms, 12 k-points) to 36 s (40 atoms, 6 k-points) on 4 vCPUs (AMD EPYC), summing to 28 min.", "r²SCAN DFPT permittivity and Born charges with their ground state (8 atoms, 147 k-points, 8×8×8 k-mesh for the density and further k-points of its own for the field's response): 34 s on 16 vCPUs (AMD EPYC).", "phono3py and FourPhonon, phonon Boltzmann transport with three-phonon scattering and randomly sampled four-phonon processes, after a fit of force constants to given forces (8 atoms, 1,210 three-phonon q-points): 2.5 min on 16 vCPUs (Intel Xeon).", "Together these used 8.3 vCPU-hours."]}}